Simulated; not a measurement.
{"guest": "Pd", "face": "tetragonal MoSi₂(112)", "about": "Pd in place of Si, from the face inwards. That bears on whether it gathers at the face of a growing film of MoSi2, or is buried in it. The face was cut from the crystal with a = 3.22, c = 7.87 Å, with Si outermost. Its outer atoms shift off their symmetric places, in patterns that lie within 0.02 eV a cell of one another.", "method": "Plane-wave PAW DFT in VASP 6.6.1, with its usual datasets at 450 eV. rev-vdW-DF2 made the structures, from the proposals of the learned potential PET-MAD. RPBE, BEEF-vdW and r²SCAN+rVV10 are single points on those, with all lengths scaled to each one's own lattice. The face is an ideal one, in a small cell with no other defect, and energies are electronic unless they say otherwise. The slab is Mo20Si48, 10.3 Å thick with its lowest 20 atoms held, in a cell of 0.83 nm² by 24 Å. Its k-mesh is 3×2 shifted for structures and 4×4 shifted for energies, which are extrapolated from a Gaussian smearing of 0.2 eV, and have a dipole correction. The slab's runs have no spin, and each state was tested for a magnet from one start in rev-vdW-DF2. As the clean slab relaxed, an atom moved by 0.34 Å from the ideal cut. Against rev-vdW-DF2's, lengths are +0.5% in RPBE, +0.0% in BEEF-vdW, -0.5% in r²SCAN+rVV10. The guest is counted from solid Pd, and the atom that it replaces from solid Si, which needn't be in equilibrium with this compound.", "search": "One Si atom was replaced in each of 4 of its planes. At each site, PET-MAD relaxed 32 starts up to 1.5 Å off the site, and DFT the lowest one or two that stayed within 2.4 Å of it and left the other atoms on theirs. Any structure in which whole planes of the film had slid was set aside, even if lower, since these values are for the unfaulted film. The guest may be lower between the atoms, on top of the face, or where a neighbour has filled the site, none of which is sought here, and nor is any barrier.", "known_errors": ["Our check against measurements, mostly quoted ones, had only lone atoms in pure metals, with no halogen and only two on a lattice site. It added the interstitials' zero-point energies. For the deepest H's energy against the enthalpy of solution in the bulk, in 14 cases (H), rev-vdW-DF2 was off by a mean 0.11 eV (24% of their mean size), and by 21% in the changes between them, which met our mark. The first figure is 42% in RPBE, 52% in BEEF-vdW and 23% in r²SCAN+rVV10. For the face's state against the deepest, beside the enthalpy of segregation, in 15 cases (C, S, Si and H), rev-vdW-DF2 was off by a mean 0.29 eV (23% of their mean size), and by 56% in the changes between them, which missed our mark. The first figure is 25% in RPBE, 25% in BEEF-vdW and 30% in r²SCAN+rVV10. Those on a lattice site were off by 0.70 eV (50%) and 0.75 eV (79%), against measurements that we had marked beforehand as weak.", "In random samples, the differences between a case's states and tops moved by a mean 0.01 eV (1% of their mean size) and at most 0.10 eV, in 174 cases, with two more k-points each way in rev-vdW-DF2. Lone atoms' formation energies then moved by a mean 0.01 eV (1% of their mean size) and at most 0.14 eV, in 171 cases. The Bader charges' grid wasn't tested.", "Our DFT code, a second code with its own datasets, differed on the energies between states and tops by a mean 0.02 eV (1% of their mean size) and at most 0.14 eV, in 122 cases, and in r²SCAN+rVV10 by a mean 0.02 eV (1% of their mean size) and at most 0.15 eV, in 122 cases. It didn't repeat the formation energies.", "On lattice sites, a larger slab moved those differences in rev-vdW-DF2 by a mean 0.11 eV (13% of their mean size) and at most 0.53 eV, in 18 cases, and the formation energies by a mean 0.09 eV (5% of their mean size) and at most 0.59 eV, in 20 cases.", "Between the atoms, a larger slab moved those differences in rev-vdW-DF2 by a mean 0.08 eV (4% of their mean size) and at most 0.37 eV, in 9 cases, and the formation energies by a mean 0.05 eV (4% of their mean size) and at most 0.20 eV, in 9 cases.", "With three times the starts, on the same potential, 1 of 119 states and 1 of 15 tops were new or over 0.05 eV lower."], "sites": [{"site_under_the_outermost_atoms_Å": 0.0, "the_guest_lies": "in the site", "formation_energy_eV": {"rev-vdW-DF2": 0.35, "RPBE": 0.14, "BEEF-vdW": 0.19, "r²SCAN+rVV10": 0.45, "range": "0.31 eV, 110% of their mean size", "signs": "agree"}, "energy_over_that_at_4.4_Å_eV": {"rev-vdW-DF2": -1.81, "RPBE": -2.07, "BEEF-vdW": -2.16, "r²SCAN+rVV10": -1.99, "range": "0.35 eV, 17% of their mean size", "signs": "agree"}, "in_rev-vdW-DF2": {"move_off_the_site_Å": 0.38, "height_over_the_clean_face's_outermost_atoms_Å": 0.33, "nearest_neighbours_Å": {"Si": [2.5, 2.52, 2.72], "Mo": [2.73, 2.8]}, "bader_charge_e": -0.39, "largest_move_of_a_film_atom_Å": 0.2, "it_and_its_neighbours_Å": "Pd 0.00 0.00 0.33; Si -2.12 1.11 -0.39; Si 2.17 1.06 -0.38; Si 0.05 -0.05 -2.39; Mo 0.06 2.26 -1.20; Mo 0.06 -2.35 -1.19"}}, {"site_under_the_outermost_atoms_Å": 0.5, "the_guest_lies": "in the site", "formation_energy_eV": {"rev-vdW-DF2": -0.11, "RPBE": -0.22, "BEEF-vdW": -0.14, "r²SCAN+rVV10": -0.01, "range": "0.21 eV, 175% of their mean size", "signs": "too near zero to tell"}, "energy_over_that_at_4.4_Å_eV": {"rev-vdW-DF2": -2.28, "RPBE": -2.44, "BEEF-vdW": -2.49, "r²SCAN+rVV10": -2.45, "range": "0.21 eV, 9% of their mean size", "signs": "agree"}, "in_rev-vdW-DF2": {"move_off_the_site_Å": 0.46, "height_over_the_clean_face's_outermost_atoms_Å": -0.02, "nearest_neighbours_Å": {"Si": [2.38, 2.38, 2.55], "Mo": [2.8, 2.8]}, "bader_charge_e": -0.63, "largest_move_of_a_film_atom_Å": 0.5, "it_and_its_neighbours_Å": "Pd 0.00 0.00 -0.02; Si 1.98 -1.32 -0.05; Si -1.98 -1.32 -0.04; Si 0.00 2.06 -1.53; Mo -2.35 0.97 -1.19; Mo 2.36 0.97 -1.18"}}, {"site_under_the_outermost_atoms_Å": 2.5, "the_guest_lies": "in the site", "formation_energy_eV": {"rev-vdW-DF2": 1.7, "RPBE": 1.75, "BEEF-vdW": 1.87, "r²SCAN+rVV10": 1.92, "range": "0.22 eV, 12% of their mean size", "signs": "agree"}, "energy_over_that_at_4.4_Å_eV": {"rev-vdW-DF2": -0.46, "RPBE": -0.47, "BEEF-vdW": -0.48, "r²SCAN+rVV10": -0.52, "range": "0.06 eV, 12% of their mean size", "signs": "agree"}, "in_rev-vdW-DF2": {"move_off_the_site_Å": 0.22, "height_over_the_clean_face's_outermost_atoms_Å": -2.3, "nearest_neighbours_Å": {"Si": [2.41, 2.5, 2.52, 2.6, 2.71], "Mo": [2.69, 2.7, 2.76, 2.77, 2.79]}, "bader_charge_e": -0.72, "largest_move_of_a_film_atom_Å": 0.29, "it_and_its_neighbours_Å": "Pd 0.00 0.00 -2.30; Si -0.51 0.00 0.05; Si -0.02 -2.12 -3.63; Si 2.19 -1.06 -1.63; Si -2.28 -1.04 -1.60; Mo -0.03 -2.34 -0.98; Mo -0.03 2.43 -1.13; Si 0.00 2.34 -3.68; Mo -2.31 1.30 -3.07; Mo 2.30 1.32 -3.08; Mo -0.01 0.14 -5.09"}}, {"site_under_the_outermost_atoms_Å": 4.4, "the_guest_lies": "in the site", "formation_energy_eV": {"rev-vdW-DF2": 2.17, "RPBE": 2.21, "BEEF-vdW": 2.35, "r²SCAN+rVV10": 2.44, "range": "0.27 eV, 12% of their mean size", "signs": "agree"}, "in_rev-vdW-DF2": {"move_off_the_site_Å": 0.14, "height_over_the_clean_face's_outermost_atoms_Å": -4.25, "nearest_neighbours_Å": {"Si": [2.52, 2.53, 2.55, 2.57, 2.65], "Mo": [2.69, 2.72, 2.76, 2.77, 2.81]}, "bader_charge_e": -0.7, "largest_move_of_a_film_atom_Å": 0.2, "it_and_its_neighbours_Å": "Pd 0.00 0.00 -4.25; Si 2.21 -1.08 -3.70; Si -2.22 -1.08 -3.70; Si -0.01 -2.16 -5.62; Si -0.04 0.01 -1.68; Si -0.01 2.26 -5.63; Mo -0.02 -2.36 -2.96; Mo -0.01 2.42 -3.02; Mo 2.33 1.23 -5.07; Mo -2.35 1.23 -5.06; Mo -0.01 0.09 -7.06"}}], "doubts": ["Some of these results are doubtful; see the notes after them."], "notes_on_the_results": {"doubts": ["The state at 0.0 Å isn't the lowest that was found. A structure with the guest over 2.4 Å from the site lies 0.66 eV lower, in rev-vdW-DF2 on the structures' mesh, and such structures weren't sought for themselves."]}, "run_times": ["rev-vdW-DF2 single points on a crystal at several volumes in VASP, 3 runs (1 to 3 atoms): 374 to 444 s each on 16 vCPUs (AMD EPYC).", "RPBE single points on a crystal at several volumes in VASP, 3 runs (1 to 3 atoms): 23 to 72 s each on 16 vCPUs (AMD EPYC).", "BEEF-vdW single points on a crystal at several volumes in VASP, 3 runs (1 to 3 atoms): 225 to 454 s each on 16 vCPUs (AMD EPYC, Intel Xeon).", "r²SCAN+rVV10 single points on a crystal at several volumes in VASP, 3 runs (1 to 3 atoms): 84 to 568 s each on 16 vCPUs (AMD EPYC).", "a search with the learned potential PET-MAD, 5 runs (68 atoms): 54 to 81 s each on 16 vCPUs (AMD EPYC, Intel Xeon).", "rev-vdW-DF2 relaxation of a slab in VASP, with the learned potential PET-MAD choosing the steps, 9 runs (68 atoms): 604 to 1,219 s each on 16 vCPUs (AMD EPYC, Intel Xeon).", "rev-vdW-DF2 single point on a slab in VASP, with Bader's charges by critic2, 5 runs (68 atoms): 613 to 919 s each on 16 vCPUs (AMD EPYC, Intel Xeon).", "RPBE, BEEF-vdW and r²SCAN+rVV10 single points on a slab in VASP, 5 runs (68 atoms): 2,379 to 3,322 s each on 16 vCPUs (AMD EPYC, Intel Xeon).", "rev-vdW-DF2 test for spin in VASP, 5 runs (68 atoms): 788 to 1,384 s each on 16 vCPUs (AMD EPYC)."]}